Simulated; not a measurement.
{"material": "W on InP(110)", "family": "semiconductors under one contact", "design": {"semiconductor": "InP", "face": "(110)", "contact": "W"}, "name": "W on InP(110)", "semiconductor": "InP", "semiconductor_face": "(110)", "contact": "W", "contact_structure": "bcc", "contact_space_group": "Im-3m", "spin": "none, so any magnetic order is left out", "terminating_element": null, "segregated_element": null, "method": "Periodic cells of alternating semiconductor and contact, each with two interfaces and its own orientation of the contact, which takes the strain. The learned potential PET-MAD chose each cell's endings and arrangement. Our DFT code then relaxed all but the semiconductor's middle in r²SCAN (PAW, 480 eV). A barrier joins r²SCAN's Fermi level to the bulk's HSE06 band edges through the electrostatic potential in that middle, with spin–orbit coupling in the valence edge. It and the interface energy are means of the cell's two interfaces. The interface energy is against the bulk semiconductor and the strained contact, whose strain energy is the learned potential's, at the chemical potentials given, which are in the middle of any range that is left free, and against the pure element for any added atoms. That with no reservoir has each cell at the potentials that favour it least, of those that the two crystals allow. A relaxation has settled once its forces are under 0.12 eV/Å and the next step promises under 0.03 eV, or once they are under 0.35 eV/Å and two steps have gained under 0.03 eV.", "check_against_measurements": {"summary": "The calculated electron barriers were compared with 84 published values, for cleanly laid metals and a few silicides on 16 semiconductors, and their difference between two semiconductors under one contact was 0.42 eV off (root mean square), or 0.38 eV without two partly finished cases. Diamond, SiC, GaN and ZnO were then set aside, as their barriers had been 0.6 to 1.2 eV off in separate checks of changing the contact, and on the other eleven it was 0.30 eV off, against 0.58 eV for predicting none, with barriers that were 0.16 eV too low on average, and nearly 0.4 eV on ZnS, ZnTe and CdTe. The difference between two contacts on one III–V crystal was worse than predicting none, and so was that between two nitrides or other such compounds on Si or Ge. On Ge, counting a later comparison, six of the seven contacts that were calculated under 0.35 eV measure 0.49 to 0.60. The ordered alloys, InAs, GaSb, AlSb, AlP, BP, BAs, BeTe, CdSe, the polar faces of CdS, compound contacts on any of these but Si and Ge, hole barriers, interface energies and the effect of changing the face are unchecked.", "properties": {"electron barrier": {"bar": "missed, with an error in a change of 0.42 eV, against a bar of 0.40 and 1.50 for predicting no change, once two partly finished cases are counted", "least_change_taken_as_resolved": "0.45 eV"}}, "failed": {"a barrier's change between two contacts on one III–V crystal": "an error in a change of 0.22 eV, against a bar of 0.40 and 0.17 for predicting no change", "a barrier's change between two nitrides or other such compounds on Si or Ge": "an error in a change of 0.36 eV, against a bar of 0.40 and 0.26 for predicting no change"}}, "notes": ["every interface is clean and at 0 K; the search lets the outer 3 to 4 Å of each crystal mix, which for a reactive metal can take up most or all of the contact, as that may be only 11 Å thick", "the search is short and can miss the lowest arrangement, and the barriers have no image lowering or band bending", "the k-mesh is shifted to leave out the zone's centre, so states at a band's very edge aren't sampled; a negative barrier means that the Fermi level lies in the band, and its size is rough", "VASP supplied the band edges' small steps from the k-mesh to the true extrema, and the spin–orbit shift"], "caution": "Some of these results are doubtful; see the notes after them.", "electron_barrier_eV": 0.36, "hole_barrier_eV": 0.98, "hse06_band_gap_eV": 1.34, "interface_energy_J_per_m2": 1.81, "interface_energy_with_no_reservoir_J_per_m2": 2.0, "values_are": "means over the cells", "cells_without_a_result": 0, "barrier_standard_error_eV": 0.1, "barrier_standard_error_is": "from the 0.14 eV by which such a contact's cells usually scatter", "chemical_potentials_against_the_elements_eV": {"In": -0.38, "P": -0.38, "W": 0.0}, "cells": [{"contact_face": "(211)", "contact_strains_percent": [2.7, -2.5], "area_angstrom2": 98.6, "formula": "In48P51W79", "electron_barrier_eV": 0.36, "hole_barrier_eV": 0.98, "interface_energy_J_per_m2": 1.97, "k_mesh": [4, 2, 1], "largest_force_eV_per_angstrom": 0.142, "relaxation_settled": true, "thickest_mixed_layer_angstrom": 0.3, "contact_atoms": 79, "contact_atoms_over_3.6_angstrom_from_the_semiconductors": 44, "structure_from_the_learned_potential": {"lattice_angstrom": [[4.174, 5.904, 0.0], [-12.523, 5.904, 0.0], [0.203, -2.196, 38.227]], "species": ["W", "W", "W", "W", "W", "W", "W", "W", "W", "W", "W", "W", "W", "W", "W", "W", "W", "W", "W", "W", "W", "W", "W", "W", "P", "P", "P", "W", "In", "In", "P", "P", "In", "In", "In", "In", "P", "P", "In", "P", "In", "P", "P", "P", "In", "P", "In", "In", "In", "P", "In", "In", "In", "In", "P", "P", "P", "P", "In", "In", "In", "In", "P", "P", "P", "P", "In", "In", "In", "In", "P", "P", "P", "P", "In", "In", "In", "In", "P", "P", "P", "P", "In", "In", "In", "In", "P", "P", "P", "P", "In", "In", "In", "In", "P", "P", "P", "P", "P", "P", "In", "In", "In", "In", "P", "P", "In", "P", "P", "In", "In", "P", "In", "P", "P", "In", "In", "In", "In", "P", "P", "P", "W", "W", "W", "W", "W", "W", "P", "P", "W", "W", "W", "W", "W", "W", "W", "W", "W", "W", "W", "W", "W", "W", "W", "W", "W", "W", "W", "W", "W", "W", "W", "W", "W", "W", "W", "W", "W", "W", "W", "W", "W", "W", "W", "W", "W", "W", "W", "W", "W", "W", "W", "W", "W", "W", "W", "W"], "cartesian_positions_angstrom": [[-8.307, 10.638, -16.071], [-9.851, 5.475, -16.07], [-3.618, 2.518, -16.033], [1.604, 3.985, -16.037], [-4.643, 6.956, -16.047], [-7.259, 6.208, -16.052], [-2.046, 7.688, -16.003], [-0.997, 3.252, -15.983], [-8.658, 8.179, -14.805], [-6.054, 8.905, -14.837], [-4.954, 4.513, -14.724], [-1.345, 0.762, -14.728], [0.195, 5.934, -14.691], [-11.281, 7.428, -14.713], [-7.627, 3.773, -14.693], [-2.396, 5.22, -14.647], [-7.441, 10.791, -13.583], [2.46, 4.212, -13.537], [-2.767, 2.667, -13.508], [-6.433, 6.477, -13.516], [-9.128, 5.777, -13.521], [-3.883, 7.315, -13.472], [-0.118, 3.409, -13.462], [-1.202, 7.967, -13.446], [-6.309, 4.2, -12.623], [-5.406, 9.428, -12.493], [-10.227, 7.932, -12.317], [-7.762, 8.418, -12.305], [0.335, 5.967, -11.858], [-3.633, 4.88, -11.86], [-1.368, 2.269, -11.59], [-2.397, 7.177, -11.454], [3.601, 5.77, -11.364], [-7.782, 5.974, -10.898], [-6.434, 8.751, -9.63], [1.998, 2.915, -9.585], [0.109, 4.682, -9.478], [-4.245, 4.314, -9.409], [-2.148, 8.684, -9.359], [-8.436, 10.334, -9.29], [-1.967, 3.163, -9.265], [-8.416, 4.259, -9.206], [-10.439, 7.417, -7.394], [-6.286, 7.414, -7.38], [-4.235, 5.882, -7.343], [-2.019, 1.535, -7.308], [0.08, 5.948, -7.279], [-12.495, 5.933, -7.248], [-8.366, 5.921, -7.259], [-2.092, 7.287, -7.242], [-6.262, 8.855, -5.218], [-6.262, 2.952, -5.218], [-10.436, 8.855, -5.218], [-2.087, 2.952, -5.218], [-8.349, 4.428, -5.218], [-4.174, 4.428, -5.218], [-8.349, 10.331, -5.218], [0.0, 4.428, -5.218], [-8.349, 5.904, -3.131], [-4.174, 5.904, -3.131], [-12.524, 5.904, -3.131], [0.0, 5.904, -3.131], [-6.262, 7.38, -3.131], [-2.087, 7.38, -3.131], [-10.436, 7.38, -3.131], [-2.087, 1.476, -3.131], [-6.262, 8.855, -1.044], [-6.262, 2.952, -1.044], [-10.436, 8.855, -1.044], [-2.087, 2.952, -1.044], [-8.349, 4.428, -1.044], [-4.174, 4.428, -1.044], [-8.349, 10.331, -1.044], [0.0, 4.428, -1.044], [-8.349, 5.904, 1.044], [-4.174, 5.904, 1.044], [-12.524, 5.904, 1.044], [0.0, 5.904, 1.044], [-6.262, 7.38, 1.044], [-2.087, 7.38, 1.044], [-10.436, 7.38, 1.044], [-2.087, 1.476, 1.044], [-6.262, 8.855, 3.131], [-6.262, 2.952, 3.131], [-10.436, 8.855, 3.131], [-2.087, 2.952, 3.131], [-8.349, 4.428, 3.131], [-4.174, 4.428, 3.131], [-8.349, 10.331, 3.131], [0.0, 4.428, 3.131], [-8.349, 5.904, 5.218], [-4.174, 5.904, 5.218], [-12.524, 5.904, 5.218], [0.0, 5.904, 5.218], [-6.262, 7.38, 5.218], [-2.087, 7.38, 5.218], [-10.436, 7.38, 5.218], [-2.087, 1.476, 5.218], [-8.304, 4.344, 7.185], [-8.368, 10.269, 7.203], [-6.254, 8.873, 7.242], [-2.138, 3.022, 7.297], [-2.037, 8.825, 7.322], [-10.421, 8.774, 7.382], [-0.002, 4.398, 7.394], [-4.188, 4.519, 7.412], [-8.346, 11.768, 9.211], [-2.141, 1.379, 9.324], [-6.389, 7.492, 9.331], [-8.199, 5.608, 9.355], [-0.21, 6.012, 9.383], [-10.302, 7.127, 9.372], [-4.219, 6.147, 9.457], [-2.138, 7.647, 9.586], [-8.794, 10.324, 11.256], [-7.362, 3.762, 11.434], [-6.192, 8.826, 11.577], [-9.123, 7.772, 11.647], [-2.112, 1.3, 11.846], [-4.997, 5.54, 11.944], [-0.464, 5.71, 12.205], [0.637, 1.515, 12.354], [2.227, 4.343, 13.199], [-6.93, 6.392, 13.226], [-4.0, 7.366, 13.209], [-1.403, 7.868, 13.218], [-7.54, 11.021, 13.245], [-0.437, 3.505, 13.273], [-2.98, 3.289, 13.346], [-9.255, 5.489, 13.531], [-4.518, 4.798, 14.313], [0.817, 6.212, 14.412], [-1.879, 5.545, 14.378], [-7.11, 4.012, 14.424], [-10.645, 7.765, 14.451], [-5.513, 9.145, 14.442], [-8.095, 8.507, 14.454], [-0.768, 1.03, 14.483], [-5.873, 6.715, 15.693], [-4.82, 2.276, 15.682], [3.042, 4.526, 15.724], [0.41, 3.785, 15.717], [-3.265, 7.445, 15.724], [-2.23, 3.021, 15.687], [-8.471, 6.007, 15.793], [-11.038, 5.282, 15.81], [-4.627, 9.412, 17.014], [-7.239, 8.694, 17.011], [-6.188, 4.259, 16.977], [1.629, 6.481, 17.022], [-9.847, 7.984, 17.043], [-0.985, 5.737, 16.987], [0.067, 1.325, 17.031], [-3.591, 4.997, 16.981], [-4.972, 6.959, 18.3], [-7.574, 6.23, 18.32], [-2.356, 7.702, 18.293], [1.275, 4.03, 18.326], [-10.197, 5.497, 18.332], [-1.327, 3.288, 18.32], [-8.637, 10.667, 18.326], [-3.93, 2.541, 18.309], [-5.308, 4.496, 19.596], [-7.918, 3.761, 19.588], [-2.703, 5.244, 19.6], [0.93, 1.567, 19.627], [-6.362, 8.937, 19.594], [-1.671, 0.83, 19.622], [-8.979, 8.209, 19.602], [-0.104, 5.989, 19.622], [-1.491, 7.947, 20.923], [-4.092, 7.209, 20.882], [-3.046, 2.789, 20.937], [-7.763, 10.906, 20.911], [-6.715, 6.468, 20.863], [2.154, 4.268, 20.935], [-9.331, 5.734, 20.892], [-0.458, 3.526, 20.945]]}, "structure_relaxed_in_r2scan": {"lattice_angstrom": [[4.174, 5.904, 0.0], [-12.523, 5.904, 0.0], [0.226, -2.185, 38.245]], "species": ["W", "W", "W", "W", "W", "W", "W", "W", "W", "W", "W", "W", "W", "W", "W", "W", "W", "W", "W", "W", "W", "W", "W", "W", "P", "P", "P", "W", "In", "In", "P", "P", "In", "In", "In", "In", "P", "P", "In", "P", "In", "P", "P", "P", "In", "P", "In", "In", "In", "P", "In", "In", "In", "In", "P", "P", "P", "P", "In", "In", "In", "In", "P", "P", "P", "P", "In", "In", "In", "In", "P", "P", "P", "P", "In", "In", "In", "In", "P", "P", "P", "P", "In", "In", "In", "In", "P", "P", "P", "P", "In", "In", "In", "In", "P", "P", "P", "P", "P", "P", "In", "In", "In", "In", "P", "P", "In", "P", "P", "In", "In", "P", "In", "P", "P", "In", "In", "In", "In", "P", "P", "P", "W", "W", "W", "W", "W", "W", "P", "P", "W", "W", "W", "W", "W", "W", "W", "W", "W", "W", "W", "W", "W", "W", "W", "W", "W", "W", "W", "W", "W", "W", "W", "W", "W", "W", "W", "W", "W", "W", "W", "W", "W", "W", "W", "W", "W", "W", "W", "W", "W", "W", "W", "W", "W", "W", "W", "W"], "cartesian_positions_angstrom": [[-8.295, 10.628, -16.079], [-9.859, 5.47, -16.088], [-3.608, 2.508, -16.045], [1.609, 3.979, -16.048], [-4.649, 6.949, -16.048], [-7.256, 6.196, -16.067], [-2.042, 7.68, -16.007], [-0.996, 3.238, -16.017], [-8.669, 8.162, -14.8], [-6.059, 8.902, -14.832], [-4.952, 4.49, -14.748], [-1.338, 0.743, -14.729], [0.214, 5.904, -14.682], [-11.271, 7.429, -14.732], [-7.641, 3.749, -14.698], [-2.395, 5.193, -14.654], [-7.443, 10.811, -13.606], [2.494, 4.167, -13.536], [-2.732, 2.656, -13.532], [-6.402, 6.434, -13.518], [-9.124, 5.776, -13.537], [-3.882, 7.279, -13.482], [-0.092, 3.42, -13.485], [-1.171, 7.948, -13.483], [-6.317, 4.174, -12.636], [-5.434, 9.482, -12.475], [-10.212, 7.896, -12.255], [-7.722, 8.388, -12.316], [0.183, 5.912, -11.825], [-3.688, 4.855, -11.884], [-1.341, 2.287, -11.579], [-2.385, 7.15, -11.459], [3.636, 5.786, -11.348], [-7.767, 5.977, -10.904], [-6.449, 8.728, -9.634], [1.96, 2.898, -9.58], [0.109, 4.713, -9.468], [-4.27, 4.323, -9.428], [-2.173, 8.688, -9.382], [-8.462, 10.31, -9.284], [-1.982, 3.203, -9.28], [-8.431, 4.276, -9.217], [-10.447, 7.406, -7.378], [-6.283, 7.406, -7.366], [-4.23, 5.876, -7.351], [-2.02, 1.557, -7.317], [0.077, 5.971, -7.269], [-12.512, 5.927, -7.258], [-8.362, 5.915, -7.26], [-2.101, 7.305, -7.253], [-6.262, 8.855, -5.218], [-6.262, 2.952, -5.218], [-10.436, 8.855, -5.218], [-2.087, 2.952, -5.218], [-8.349, 4.428, -5.218], [-4.174, 4.428, -5.218], [-8.349, 10.331, -5.218], [0.0, 4.428, -5.218], [-8.349, 5.904, -3.131], [-4.174, 5.904, -3.131], [-12.524, 5.904, -3.131], [0.0, 5.904, -3.131], [-6.262, 7.38, -3.131], [-2.087, 7.38, -3.131], [-10.436, 7.38, -3.131], [-2.087, 1.476, -3.131], [-6.262, 8.855, -1.044], [-6.262, 2.952, -1.044], [-10.436, 8.855, -1.044], [-2.087, 2.952, -1.044], [-8.349, 4.428, -1.044], [-4.174, 4.428, -1.044], [-8.349, 10.331, -1.044], [0.0, 4.428, -1.044], [-8.349, 5.904, 1.044], [-4.174, 5.904, 1.044], [-12.524, 5.904, 1.044], [0.0, 5.904, 1.044], [-6.262, 7.38, 1.044], [-2.087, 7.38, 1.044], [-10.436, 7.38, 1.044], [-2.087, 1.476, 1.044], [-6.262, 8.855, 3.131], [-6.262, 2.952, 3.131], [-10.436, 8.855, 3.131], [-2.087, 2.952, 3.131], [-8.349, 4.428, 3.131], [-4.174, 4.428, 3.131], [-8.349, 10.331, 3.131], [0.0, 4.428, 3.131], [-8.349, 5.904, 5.218], [-4.174, 5.904, 5.218], [-12.524, 5.904, 5.218], [0.0, 5.904, 5.218], [-6.262, 7.38, 5.218], [-2.087, 7.38, 5.218], [-10.436, 7.38, 5.218], [-2.087, 1.476, 5.218], [-8.304, 4.347, 7.167], [-8.358, 10.266, 7.209], [-6.239, 8.865, 7.255], [-2.144, 3.034, 7.293], [-2.04, 8.828, 7.307], [-10.405, 8.756, 7.405], [0.008, 4.389, 7.381], [-4.197, 4.532, 7.413], [-8.358, 11.783, 9.208], [-2.142, 1.399, 9.314], [-6.38, 7.481, 9.346], [-8.199, 5.584, 9.362], [-0.192, 6.037, 9.348], [-10.299, 7.12, 9.415], [-4.202, 6.161, 9.475], [-2.126, 7.667, 9.561], [-8.79, 10.327, 11.253], [-7.327, 3.744, 11.419], [-6.221, 8.757, 11.613], [-9.166, 7.777, 11.695], [-2.119, 1.268, 11.818], [-4.954, 5.511, 11.97], [-0.483, 5.705, 12.204], [0.611, 1.562, 12.355], [2.247, 4.373, 13.209], [-6.915, 6.395, 13.284], [-4.03, 7.38, 13.231], [-1.435, 7.875, 13.283], [-7.532, 11.047, 13.255], [-0.489, 3.52, 13.284], [-3.02, 3.12, 13.445], [-9.217, 5.482, 13.51], [-4.505, 4.786, 14.332], [0.803, 6.237, 14.422], [-1.889, 5.535, 14.404], [-7.126, 4.011, 14.44], [-10.671, 7.801, 14.458], [-5.537, 9.166, 14.455], [-8.118, 8.503, 14.455], [-0.784, 1.048, 14.51], [-5.866, 6.714, 15.706], [-4.822, 2.277, 15.732], [3.043, 4.544, 15.74], [0.419, 3.802, 15.738], [-3.266, 7.438, 15.741], [-2.221, 3.033, 15.76], [-8.481, 6.0, 15.817], [-11.049, 5.294, 15.812], [-4.617, 9.418, 17.03], [-7.231, 8.697, 17.014], [-6.183, 4.263, 17.001], [1.633, 6.484, 17.047], [-9.843, 7.988, 17.04], [-0.978, 5.745, 17.015], [0.076, 1.346, 17.046], [-3.586, 5.004, 17.011], [-4.974, 6.96, 18.316], [-7.57, 6.234, 18.328], [-2.346, 7.707, 18.321], [1.289, 4.038, 18.341], [-10.193, 5.502, 18.35], [-1.312, 3.297, 18.349], [-8.622, 10.673, 18.34], [-3.925, 2.539, 18.343], [-5.297, 4.505, 19.612], [-7.908, 3.766, 19.588], [-2.693, 5.252, 19.611], [0.95, 1.573, 19.629], [-6.346, 8.936, 19.599], [-1.648, 0.828, 19.629], [-8.965, 8.215, 19.602], [-0.085, 5.992, 19.637], [-1.486, 7.946, 20.939], [-4.08, 7.213, 20.903], [-3.028, 2.802, 20.953], [-7.747, 10.908, 20.918], [-6.705, 6.466, 20.889], [2.17, 4.264, 20.947], [-9.306, 5.737, 20.896], [-0.442, 3.528, 20.96]]}}, {"contact_face": "(100)", "contact_strains_percent": [-1.2, -6.9], "area_angstrom2": 73.9, "formula": "In35P42W64", "electron_barrier_eV": 0.36, "hole_barrier_eV": 0.98, "interface_energy_J_per_m2": 1.66, "rough_electron_barriers_at_the_semiconductors_upper_and_lower_faces_from_the_field_in_its_middle_eV": [0.51, 0.21], "depth_of_the_deepest_atom_whose_bonding_differs_from_the_bulks_angstrom": 3.9, "k_mesh": [4, 2, 1], "largest_force_eV_per_angstrom": 0.084, "relaxation_settled": true, "thickest_mixed_layer_angstrom": 0.0, "contact_atoms": 64, "contact_atoms_over_3.6_angstrom_from_the_semiconductors": 37, "structure_from_the_learned_potential": {"lattice_angstrom": [[0.0, 5.904, 0.0], [-12.523, 0.0, 0.0], [-3.004, 2.669, 38.671]], "species": ["W", "W", "W", "W", "W", "W", "W", "W", "W", "W", "W", "W", "W", "W", "W", "W", "W", "W", "W", "W", "W", "W", "W", "W", "P", "P", "P", "P", "P", "P", "P", "In", "In", "In", "In", "P", "P", "In", "In", "P", "In", "In", "In", "P", "P", "P", "In", "In", "In", "P", "P", "P", "In", "In", "In", "P", "P", "P", "In", "In", "In", "P", "P", "P", "In", "In", "In", "P", "P", "P", "In", "In", "In", "P", "P", "P", "P", "In", "P", "P", "In", "In", "In", "In", "P", "P", "P", "In", "P", "P", "In", "In", "In", "In", "In", "P", "P", "P", "P", "P", "P", "W", "W", "W", "W", "W", "W", "W", "W", "W", "W", "W", "W", "W", "W", "W", "W", "W", "W", "W", "W", "W", "W", "W", "W", "W", "W", "W", "W", "W", "W", "W", "W", "W", "W", "W", "W", "W", "W", "W", "W"], "cartesian_positions_angstrom": [[-6.7, 2.928, -15.198], [-9.862, 2.928, -15.194], [-6.7, 5.884, -15.191], [-9.863, 5.884, -15.187], [-3.574, 2.926, -15.152], [-0.466, 2.926, -15.148], [-3.574, 5.882, -15.139], [-0.467, 5.882, -15.134], [-8.282, 4.401, -13.658], [-8.283, 1.464, -13.584], [-5.15, 4.394, -13.543], [-11.41, 4.392, -13.536], [-5.113, 1.463, -13.527], [-11.447, 1.462, -13.519], [-2.018, 4.4, -13.483], [-2.018, 1.466, -13.433], [-6.754, 5.898, -11.978], [-9.805, 5.895, -11.967], [-6.765, 2.941, -11.915], [-9.797, 2.945, -11.894], [-0.393, 5.795, -11.815], [-3.645, 5.793, -11.817], [-3.636, 2.987, -11.786], [-0.4, 2.986, -11.779], [-8.269, 4.45, -10.865], [-2.021, 1.349, -10.839], [-5.218, 1.429, -10.796], [-11.34, 1.432, -10.789], [-8.279, 1.445, -10.676], [-4.006, 4.583, -9.651], [-0.026, 4.584, -9.648], [-6.348, 3.471, -9.038], [-10.19, 3.541, -9.01], [-2.019, 3.222, -8.95], [-8.379, 5.69, -7.482], [-10.368, 1.515, -7.365], [-6.338, 1.485, -7.356], [-4.231, 0.039, -7.322], [-12.457, 0.043, -7.316], [-2.08, 1.429, -7.219], [-10.436, 2.952, -5.218], [-6.262, 2.952, -5.218], [-2.087, 2.952, -5.218], [0.0, 4.428, -5.218], [-8.349, 4.428, -5.218], [-4.174, 4.428, -5.218], [-8.349, 0.0, -3.131], [-4.174, 0.0, -3.131], [0.0, 0.0, -3.131], [-10.436, 1.476, -3.131], [-6.262, 1.476, -3.131], [-2.087, 1.476, -3.131], [-6.262, 2.952, -1.044], [-2.087, 2.952, -1.044], [-10.436, 2.952, -1.044], [-8.349, 4.428, -1.044], [-4.174, 4.428, -1.044], [0.0, 4.428, -1.044], [-4.174, 0.0, 1.044], [0.0, 0.0, 1.044], [-8.349, 0.0, 1.044], [-6.262, 1.476, 1.044], [-2.087, 1.476, 1.044], [-10.436, 1.476, 1.044], [-2.087, 2.952, 3.131], [-10.436, 2.952, 3.131], [-6.262, 2.952, 3.131], [-4.174, 4.428, 3.131], [0.0, 4.428, 3.131], [-8.349, 4.428, 3.131], [0.0, 0.0, 5.218], [-8.349, 0.0, 5.218], [-4.174, 0.0, 5.218], [-2.087, 1.476, 5.218], [-10.436, 1.476, 5.218], [-6.262, 1.476, 5.218], [-4.231, 4.408, 7.27], [-2.084, 3.014, 7.28], [-12.472, 4.415, 7.284], [-8.365, 4.44, 7.327], [-6.334, 2.914, 7.331], [-10.392, 2.887, 7.356], [-4.256, 0.127, 9.235], [-12.479, 0.049, 9.324], [-2.092, 1.451, 9.32], [-6.385, 1.519, 9.506], [-10.342, 1.466, 9.534], [-8.348, 5.695, 9.574], [-4.278, 4.478, 11.207], [-12.47, 4.277, 11.232], [-6.697, 3.403, 11.335], [-9.952, 3.349, 11.342], [-2.234, 2.914, 11.388], [-3.494, 5.622, 13.311], [-0.33, 5.616, 13.318], [-6.574, 2.656, 13.934], [-9.771, 2.652, 13.961], [-3.384, 2.658, 14.083], [-9.737, 5.574, 14.099], [-6.564, 5.579, 14.12], [-0.35, 2.685, 14.267], [-8.155, 1.203, 15.209], [-8.155, 4.078, 15.256], [-5.042, 1.194, 15.259], [-11.256, 1.165, 15.281], [-1.908, 1.128, 15.338], [-5.061, 4.072, 15.336], [-11.23, 4.098, 15.367], [-1.922, 4.116, 15.41], [-6.59, 5.602, 16.967], [-3.472, 5.603, 16.992], [-6.58, 2.635, 16.989], [-9.708, 5.605, 16.985], [-0.324, 5.602, 17.006], [-0.339, 2.636, 17.0], [-9.717, 2.636, 16.995], [-3.456, 2.636, 17.012], [-8.149, 4.123, 18.577], [-5.029, 4.123, 18.602], [-11.284, 4.122, 18.595], [-8.15, 1.162, 18.587], [-11.284, 1.166, 18.599], [-5.03, 1.163, 18.607], [-1.898, 1.166, 18.619], [-1.898, 4.122, 18.619], [-9.714, 2.645, 20.224], [-6.588, 2.644, 20.236], [-3.466, 2.644, 20.244], [-0.329, 2.645, 20.233], [-9.714, 5.595, 20.226], [-6.588, 5.595, 20.24], [-3.466, 5.595, 20.248], [-0.33, 5.594, 20.237], [-11.283, 1.171, 21.847], [-8.146, 1.17, 21.868], [-5.026, 1.17, 21.89], [-1.902, 1.17, 21.876], [-11.284, 4.12, 21.857], [-8.144, 4.119, 21.866], [-5.026, 4.118, 21.888], [-1.904, 4.119, 21.876]]}, "structure_relaxed_in_r2scan": {"lattice_angstrom": [[0.0, 5.904, 0.0], [-12.523, 0.0, 0.0], [-3.015, 2.523, 38.723]], "species": ["W", "W", "W", "W", "W", "W", "W", "W", "W", "W", "W", "W", "W", "W", "W", "W", "W", "W", "W", "W", "W", "W", "W", "W", "P", "P", "P", "P", "P", "P", "P", "In", "In", "In", "In", "P", "P", "In", "In", "P", "In", "In", "In", "P", "P", "P", "In", "In", "In", "P", "P", "P", "In", "In", "In", "P", "P", "P", "In", "In", "In", "P", "P", "P", "In", "In", "In", "P", "P", "P", "In", "In", "In", "P", "P", "P", "P", "In", "P", "P", "In", "In", "In", "In", "P", "P", "P", "In", "P", "P", "In", "In", "In", "In", "In", "P", "P", "P", "P", "P", "P", "W", "W", "W", "W", "W", "W", "W", "W", "W", "W", "W", "W", "W", "W", "W", "W", "W", "W", "W", "W", "W", "W", "W", "W", "W", "W", "W", "W", "W", "W", "W", "W", "W", "W", "W", "W", "W", "W", "W", "W"], "cartesian_positions_angstrom": [[-6.714, 2.992, -15.254], [-9.872, 2.991, -15.248], [-6.716, 5.954, -15.259], [-9.872, 5.954, -15.256], [-3.588, 2.989, -15.209], [-0.48, 2.99, -15.202], [-3.588, 5.942, -15.208], [-0.478, 5.943, -15.204], [-8.294, 4.474, -13.683], [-8.296, 1.529, -13.617], [-5.16, 4.463, -13.609], [-11.427, 4.463, -13.604], [-5.135, 1.52, -13.573], [-11.455, 1.521, -13.565], [-2.031, 4.459, -13.548], [-2.034, 1.51, -13.499], [-6.755, 5.956, -12.034], [-9.832, 5.961, -12.028], [-6.77, 3.009, -11.973], [-9.816, 3.019, -11.963], [-0.378, 5.81, -11.856], [-3.691, 5.803, -11.855], [-3.661, 3.059, -11.835], [-0.408, 3.063, -11.82], [-8.286, 4.518, -10.911], [-2.036, 1.406, -10.979], [-5.246, 1.477, -10.845], [-11.34, 1.491, -10.841], [-8.295, 1.516, -10.7], [-4.06, 4.604, -9.661], [-0.008, 4.612, -9.666], [-6.36, 3.292, -9.069], [-10.183, 3.392, -9.041], [-2.031, 3.241, -9.018], [-8.384, 5.65, -7.559], [-10.384, 1.462, -7.302], [-6.323, 1.42, -7.286], [-4.19, 0.02, -7.336], [-12.489, 0.025, -7.333], [-2.079, 1.46, -7.266], [-10.436, 2.952, -5.218], [-6.262, 2.952, -5.218], [-2.087, 2.952, -5.218], [0.0, 4.428, -5.218], [-8.349, 4.428, -5.218], [-4.174, 4.428, -5.218], [-8.349, 0.0, -3.131], [-4.174, 0.0, -3.131], [0.0, 0.0, -3.131], [-10.436, 1.476, -3.131], [-6.262, 1.476, -3.131], [-2.087, 1.476, -3.131], [-6.262, 2.952, -1.044], [-2.087, 2.952, -1.044], [-10.436, 2.952, -1.044], [-8.349, 4.428, -1.044], [-4.174, 4.428, -1.044], [0.0, 4.428, -1.044], [-4.174, 0.0, 1.044], [0.0, 0.0, 1.044], [-8.349, 0.0, 1.044], [-6.262, 1.476, 1.044], [-2.087, 1.476, 1.044], [-10.436, 1.476, 1.044], [-2.087, 2.952, 3.131], [-10.436, 2.952, 3.131], [-6.262, 2.952, 3.131], [-4.174, 4.428, 3.131], [0.0, 4.428, 3.131], [-8.349, 4.428, 3.131], [0.0, 0.0, 5.218], [-8.349, 0.0, 5.218], [-4.174, 0.0, 5.218], [-2.087, 1.476, 5.218], [-10.436, 1.476, 5.218], [-6.262, 1.476, 5.218], [-4.21, 4.445, 7.29], [-2.066, 3.044, 7.284], [-12.447, 4.443, 7.289], [-8.33, 4.458, 7.322], [-6.299, 2.923, 7.335], [-10.359, 2.918, 7.34], [-4.184, 0.16, 9.286], [-12.435, 0.13, 9.307], [-2.041, 1.511, 9.329], [-6.326, 1.554, 9.519], [-10.286, 1.524, 9.514], [-8.294, 5.756, 9.561], [-4.152, 4.447, 11.199], [-12.419, 4.38, 11.2], [-6.576, 3.448, 11.375], [-9.992, 3.389, 11.37], [-2.067, 2.863, 11.494], [-3.471, 5.579, 13.317], [-0.385, 5.574, 13.33], [-6.588, 2.586, 13.923], [-9.783, 2.578, 13.921], [-3.414, 2.568, 13.963], [-9.819, 5.498, 14.04], [-6.545, 5.497, 14.062], [-0.404, 2.57, 14.012], [-8.183, 1.12, 15.163], [-8.187, 4.029, 15.208], [-5.04, 1.131, 15.218], [-11.314, 1.116, 15.231], [-1.925, 1.056, 15.335], [-5.061, 3.999, 15.34], [-11.291, 4.006, 15.337], [-1.928, 4.023, 15.399], [-6.625, 5.519, 16.919], [-3.5, 5.519, 16.952], [-6.616, 2.556, 16.96], [-9.729, 5.52, 16.918], [-0.338, 5.517, 16.956], [-0.356, 2.561, 16.959], [-9.734, 2.556, 16.96], [-3.481, 2.561, 16.972], [-8.176, 4.043, 18.564], [-5.053, 4.042, 18.584], [-11.305, 4.042, 18.577], [-8.175, 1.087, 18.567], [-11.306, 1.085, 18.569], [-5.05, 1.083, 18.571], [-1.918, 1.088, 18.587], [-1.92, 4.043, 18.599], [-9.739, 2.568, 20.204], [-6.61, 2.564, 20.21], [-3.488, 2.562, 20.221], [-0.35, 2.566, 20.211], [-9.736, 5.52, 20.205], [-6.612, 5.517, 20.212], [-3.49, 5.516, 20.223], [-0.35, 5.517, 20.217], [-11.307, 1.091, 21.839], [-8.169, 1.092, 21.85], [-5.048, 1.088, 21.862], [-1.925, 1.09, 21.856], [-11.307, 4.043, 21.851], [-8.166, 4.042, 21.85], [-5.05, 4.039, 21.869], [-1.93, 4.043, 21.861]]}}], "notes_on_the_results": {"notes": ["in cell 2 the two interfaces together are rich in the semiconductor's anions, as the search could choose among a face's endings and add atoms; a real contact with fewer to draw on could have another barrier", "the search could add or remove atoms at the chemical potentials given, as if from a reservoir, and the interface energy includes what that gained; had the two crystals been their only source, with pure elements left over, the same cells would give 2.00 J/m², or less if those elements reacted in turn"]}, "run_times": ["structure search with the learned potential PET-MAD, 5 runs (88 to 178 atoms): 504 to 1,062 s each on 16 vCPUs (AMD EPYC, Intel Xeon).", "r²SCAN relaxation in our DFT code, 2 runs (141 to 178 atoms): 342 to 426 s each on 16 vCPUs (AMD EPYC, Intel Xeon).", "r²SCAN single point in our DFT code (178 atoms): 316 s on 60 vCPUs (AMD EPYC).", "r²SCAN single point in our DFT code (141 atoms): 119 s on 16 vCPUs (AMD EPYC)."]}